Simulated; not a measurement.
{"formula": "Sc3Cu2Ga2", "space_group": "Immm", "property": "orbital make-up of the electronic states", "method": {"name": "r²SCAN, with Löwdin's projections of the states", "program": "our DFT code", "known_error": "In our tests on 61 crystals, our DFT code and VASP agreed within 0.05 eV on a centre and 1 point on a share nine times in ten, but another choice of orbitals often changes a share by 10 to 60% of itself, and typically moves a centre by 0.1 eV, or by 0.3 for an early metal's d and 0.7 for a metal's p."}, "notes": ["Our DFT code projects the states on free atoms' orbitals, made orthogonal by Löwdin's method, and our own script averages over energy, so counts and shares are approximate.", "A shell's centre is the mean energy of the middle 80% of its filled states, over all its element's atoms, and its marks are the means around their 10% and 90% points. Its count includes its share of the bonds, so a formally empty shell has one too.", "Energies are from the Fermi level, and states are counted down to −12 eV, or −17 for Sc 3d, Ga 4s and Ga 4p. A shell may have gaps between its marks, so its centre is a mean and needn't be a level. Weight in a distant band can pull a mark far out, and the centre too.", "Densities of states are of both spins, and are converged to about 5%, except beside narrow peaks and in dips. Those at the Fermi level are averaged over about 0.1 eV, so beside a steep edge they take in its tail.", "The rest of the states lies in shells that aren't named, such as most elements' outer s, or in no orbital, as between the atoms. Most metals' empty p shells aren't projected on, so their neighbours' counts and shares take in part of that weight.", "The d shell of Sc is wide enough to take in part of the neighbours' states, so its weight in the filled states and at the Fermi level can be too high."], "caution": "The crystal's structure or ground state is in some doubt; see the notes after the results.", "values": {"filled_shells": {"Sc 3d": {"electrons_per_atom": 1.8, "centre_eV": -1.7, "lower_mark_eV": -5.0, "upper_mark_eV": -0.2}, "Cu 3d": {"electrons_per_atom": 9.7, "centre_eV": -3.32, "lower_mark_eV": -4.0, "upper_mark_eV": -2.4}, "Ga 4s": {"electrons_per_atom": 1.3, "centre_eV": -6.54, "lower_mark_eV": -8.1, "upper_mark_eV": -2.8}, "Ga 4p": {"electrons_per_atom": 2.8, "centre_eV": -2.23, "lower_mark_eV": -5.1, "upper_mark_eV": -0.5}}, "states_at_the_fermi_level_per_eV_per_atom": 0.56, "mean_states_per_eV_per_atom_in_ranges_from_the_fermi_level": {"−1.5 to 0 eV": 0.64, "−0.3 to 0 eV": 0.63, "0 to 0.3 eV": 0.61, "0 to 1.5 eV": 0.71}, "shares_at_the_fermi_level_percent": {"Sc 3d": 65, "Ga 4p": 16, "Cu 3d": 5, "Ga 4s": 1, "the rest": 13}, "states_at_the_fermi_level_per_eV_per_atom_of_its_element": {"Sc 3d": 0.86, "Cu 3d": 0.093, "Ga 4s": 0.014, "Ga 4p": 0.32}}, "structure": {"cell": {"a": 3.321, "b": 4.224, "c": 17.661}, "sites": [["Sc", "2a", 0, 0, 0], ["Sc", "4j", 0.5, 0, 0.3082], ["Cu", "4i", 0, 0, 0.433], ["Ga", "4j", 0.5, 0, 0.1417]], "relaxed_in": "r²SCAN", "starting_structure": "a calculated one from the Alexandria database"}, "ground_state": {"method": "r²SCAN", "program": "our DFT code", "energy_above_hull_meV_per_atom": 37, "magnetic_order": "ferromagnetic"}, "notes_on_the_results": {"notes": ["Within 1.5 eV of the Fermi level the density of states, per eV and atom and averaged over about 0.1 eV, is highest (0.93) at +0.65 eV. Within 1.5 eV of the Fermi level it is lowest (0.49) at the lower end of that range.", "The remaining notes are on the crystal's structure and ground state.", "DFT often gives a metal weak moments that the real one lacks, so this one's may not be real."]}, "run_times": {"this_property": ["Our DFT code, r²SCAN single point with density of states (7 atoms, 11×11×11 k-mesh, 20×20×20 k-mesh for the density of states, spin-polarised): 90 s on 16 vCPUs (AMD EPYC)."]}}